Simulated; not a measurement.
{"formula": "KPrTe2", "space_group": "R-3m", "property": "Seebeck coefficient against doping and temperature", "of": {"carriers": "electrons"}, "method": {"name": "Boltzmann equation at a constant relaxation time, on r²SCAN's bands with spin–orbit coupling and without rVV10", "program": "VASP 6.6.1 and BoltzTraP2 26.3.1", "known_error": "In our only tests with gaps over 1 eV in r²SCAN, on three oxides and TiCoSb, whose gaps reach 2.2 eV, it fell short of all 14 measured coefficients, typically by a third. Our checks add no k-points between the lines that a note describes, so a value can occasionally be off by several times what they show, above all where many bands cross near an edge, as in a supercell."}, "notes": ["The bands are VASP's, with its own PAW files, since our DFT code can't give spin–orbit coupling with the PAW files that we made to hold 4f in the core. So their gap without the coupling can differ from the ground state's.", "Each mass is that of one parabolic band with as many electrons and the same conductivity or Seebeck coefficient.", "The values without an axis are for grains of all orientations side by side.", "While one sign of carrier conducts, the coefficient depends on how the relaxation time changes with energy, and not on its length. The second set of values has scattering in proportion to the density of states, which in doped crystals missed measurements by more, nearly always falling short, and sometimes had the wrong sign.", "The highest power factor is sought among the dopings of 10¹⁷ to 10²¹ per cm³ that give the coefficient the carriers' own sign, and leave the Fermi level within 0.5 eV of the gap.", "Doping only moves the Fermi level in the static crystal's bands, which is crude at 10²¹ per cm³. Phonon drag and polarons are left out, and whether the crystal can be so doped or so heated isn't calculated.", "The remaining notes are on the crystal's structure and ground state.", "Pr is calculated as trivalent, with its 4f electrons held in the core, so their moment and levels are left out. Its PAW file is pslibrary's, regenerated with an added f projector that was set by agreement with VASP.", "The gap in r²SCAN+rVV10 is typically 20 to 30% too narrow, by our tests.", "With spin–orbit coupling a gap in r²SCAN+rVV10 is usually too narrow, so it needn't be nearer the real one than the gap without.", "The ground state's values with spin–orbit coupling are our DFT code's without it, plus the changes that VASP finds in r²SCAN, since our DFT code can't add it with our PAW files that hold 4f electrons in the core."], "caution": "The crystal's structure or ground state is in some doubt; see the notes after the results.", "values": {"net_doping_per_cm3": [1e+18, 1e+19, 1e+20, 1e+21], "seebeck_coefficient_microvolt_per_K": {"300 K": [-525, -329, -149, -43], "600 K": [-619, -422, -230, -83], "900 K": [-674, -478, -283, -116]}, "seebeck_coefficient_with_scattering_by_density_of_states_microvolt_per_K": {"300 K": [-477, -282, -108, -17], "600 K": [-565, -367, -178, -40], "900 K": [-611, -419, -226, -67]}, "seebeck_coefficient_by_axis_microvolt_per_K": {"a": {"300 K": [-526, -330, -150, -46], "600 K": [-622, -425, -234, -88], "900 K": [-679, -483, -289, -123]}, "c": {"300 K": [-522, -326, -145, -30], "600 K": [-608, -410, -218, -56], "900 K": [-652, -455, -259, -79]}}, "conductivity_over_relaxation_time_1e18_per_ohm_m_s": {"300 K": [0.058, 0.58, 5.6, 48], "600 K": [0.054, 0.54, 5.3, 46], "900 K": [0.051, 0.5, 5.0, 44]}, "conductivity_over_relaxation_time_by_axis_1e18_per_ohm_m_s": {"a": {"300 K": [0.067, 0.67, 6.5, 58], "600 K": [0.064, 0.63, 6.3, 57], "900 K": [0.061, 0.6, 6.0, 55]}, "c": {"300 K": [0.039, 0.39, 3.7, 27], "600 K": [0.035, 0.35, 3.4, 24], "900 K": [0.03, 0.3, 2.9, 21]}}, "undoped_seebeck_coefficient_microvolt_per_K": {"600 K": -82, "900 K": -141}, "undoped_seebeck_coefficient_with_scattering_by_density_of_states_microvolt_per_K": {"600 K": 598, "900 K": 305}, "undoped_seebeck_coefficient_by_axis_microvolt_per_K": {"a": {"600 K": 16, "900 K": -88}, "c": {"600 K": -642, "900 K": -437}}, "undoped_conductivity_over_relaxation_time_1e18_per_ohm_m_s": {"600 K": 3.1e-05, "900 K": 0.0033}, "undoped_conductivity_over_relaxation_time_by_axis_1e18_per_ohm_m_s": {"a": {"600 K": 4e-05, "900 K": 0.0043}, "c": {"600 K": 1.4e-05, "900 K": 0.0015}}, "undoped_carriers_of_each_sign_per_cm3": {"600 K": 290000000000000.0, "900 K": 3.7e+16}, "fermi_level_above_the_conduction_band_bottom_eV": {"300 K": [-0.09, -0.03, 0.05, 0.25], "600 K": [-0.24, -0.12, 0.01, 0.24], "900 K": [-0.42, -0.24, -0.05, 0.22]}, "conductivity_mass_in_electron_masses": {"300 K": [0.49, 0.49, 0.5, 0.59], "600 K": [0.52, 0.52, 0.53, 0.61], "900 K": [0.56, 0.56, 0.57, 0.64]}, "seebeck_mass_in_electron_masses": {"300 K": [1.3, 1.3, 1.3, 1.4], "600 K": [1.3, 1.3, 1.3, 1.4], "900 K": [1.4, 1.4, 1.4, 1.4]}, "highest_power_factor_over_relaxation_time_1e10_W_per_m_K2_s": {"300 K": 12, "600 K": 35, "900 K": 61}, "doping_at_that_power_factor_per_cm3": {"300 K": 1e+20, "600 K": 4e+20, "900 K": 7e+20}, "seebeck_coefficient_at_that_power_factor_microvolt_per_K": {"300 K": -131, "600 K": -132, "900 K": -142}, "gap_of_these_bands_eV": 1.26}, "structure": {"cell": {"a": 4.615, "c": 24.342}, "sites": [["K", "3a", 0, 0, 0], ["Pr", "3b", 0, 0, 0.5], ["Te", "6c", 0, 0, 0.2401]], "relaxed_in": "r²SCAN+rVV10", "starting_structure": "a measured one from the Crystallography Open Database"}, "ground_state": {"method": "r²SCAN+rVV10", "program": "our DFT code", "energy_above_hull_meV_per_atom": 0, "magnetic_order_without_4f_moments": "none"}, "notes_on_the_results": {"notes": ["The bands have a gap of 1.26 eV, against a gap of 1.55 eV without spin–orbit coupling. The 4f electrons of Pr are held in the core. That leaves out their moments, which would scatter the carriers, and their levels, which may lie in the gap and trap them.", "Within 0.3 eV of their bottom, the conduction bands have minima at the zone-boundary point k = (0, 0.5, 1) (3 valleys). Here k is in the reciprocal axes of the conventional cell. Valleys with a barrier of under 15 meV between them count as one. Where two bands cross, the interpolation can make the crossing look like a valley.", "The sums count the calculated bands' states within 1.2 eV of the band edges, with BoltzTraP2's limit on the Fermi function's argument (fd._FD_XMAX) set to 60. For the second set, our script finds the mean squared velocity at each energy in bins of 0.005 meV, on up to eight randomly shifted k-meshes.", "BoltzTraP2 interpolated the bands from 401 k-points that symmetry leaves distinct, and misses further points near the edges by about 1 meV. The crystal's lattice planes lie up to 8.1 Å apart, so each k-point near a band edge was put on a line of 16 across the zone, at right angles to those planes. As a check, the sums were repeated with lines of half as many, and with a Fourier series that is smoother from one line to the next, each time with other random shifts. That changes the given tables of Seebeck coefficients and conductivities by 2% or less, with a coefficient's size taken as at least 86 μV/K and at most 500.", "The undoped values hang on the gap, and the coefficient above all on the assumption that electrons and holes have the same relaxation time. At 600 and 900 K the two sets disagree even in its sign, so the bands alone don't settle it. At 600 and 900 K they hold only for a perfect crystal, since a real one's defects can outnumber so few carriers. At 300 K so few carriers cross the gap that they aren't given.", "The remaining notes are on the crystal's structure and ground state.", "Learned potentials relaxed some other structures of this formula and put them higher, and DFT didn't calculate them, so one may still be lower.", "The ground state's band edges weren't searched for again with spin–orbit coupling, so its gap with that may be too wide."]}, "run_times": {"this_property": ["VASP, r²SCAN single point, 2 runs (4 atoms): 18 s (32 k-points, light settings) and 54 s (196 k-points) on 4 vCPUs (AMD EPYC).", "VASP, r²SCAN single point with band energies (4 atoms, 64 k-points, bands at 63 k-points): 89 s on 4 vCPUs (AMD EPYC).", "VASP, r²SCAN+SOC single point with band energies, 4 runs (4 atoms, 64 k-points): from 3.7 min (bands at 35 k-points) to 11 min (bands at 231 k-points) on 16 vCPUs, summing to 25 min.", "BoltzTraP2, band interpolation and Boltzmann transport, 3 runs (4 atoms, 6 bands): from 8 s (401 irreducible k-points) to 11 s (301 irreducible k-points) on 4 vCPUs (AMD EPYC), summing to 27 s.", "BoltzTraP2, band interpolation and search for valleys (4 atoms, 6 bands, 176 irreducible k-points): 3 s on 4 vCPUs (AMD EPYC).", "Together these used 7.0 vCPU-hours."]}}